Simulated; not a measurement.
{"formula": "Cs2CaTe2", "space_group": "Ibam", "property": "effective masses", "method": {"name": "r²SCAN+rVV10 without spin–orbit coupling or phonons, as the bare bands' conductivity masses, averaged over each edge's carriers at 300 K", "program": "The DFT code and BoltzTraP2 26.3.1", "known_error": "In our tests against HSE06 with spin–orbit coupling, r²SCAN's mean masses were 8% off for the electrons of 12 semiconductors and 13% off for the holes of nine, which were mostly too light."}, "notes": ["A carrier's mass is the harmonic mean over directions.", "The distance to the next band is the least at one k-point, among the states within 0.1 eV of the edge.", "Spin–orbit coupling on its heavy atoms can change the masses markedly.", "Coordinates of k are in the reciprocal axes of the conventional cell.", "The remaining notes are on the crystal's structure and ground state.", "The gap in r²SCAN+rVV10 is typically 20 to 30% too narrow, by our tests."], "values": {"electron_mass_mₑ": 0.32, "electron_masses_by_direction_mₑ": {"along c": 0.28, "along a": 0.32, "along b": 0.37}, "electron_density_of_states_mass_mₑ": 0.31, "effective_density_of_conduction_states_at_300_K_per_cm3": 4.4e+18, "conduction_bottom_at": "Γ", "distance_to_the_next_conduction_band_eV": 0.5, "hole_mass_mₑ": 1.3, "hole_masses_by_direction_mₑ": {"along b": 0.96, "along c": 1.1, "along a": 3.9}, "hole_density_of_states_mass_mₑ": 1.4, "effective_density_of_valence_states_at_300_K_per_cm3": 4.2e+19, "valence_top_at": "zone-boundary point k = (0, 1, 0)", "distance_to_the_next_valence_band_eV": 0.25}, "structure": {"cell": {"a": 8.305, "b": 15.386, "c": 7.681}, "sites": [["Cs", "8j", 0.1577, 0.3524, 0], ["Ca", "4a", 0, 0, 0.25], ["Te", "8j", 0.2034, 0.1066, 0]], "relaxed_in": "r²SCAN+rVV10", "starting_structure": "a calculated one from the Alexandria database"}, "ground_state": {"method": "r²SCAN+rVV10", "program": "dft", "energy_above_hull_meV_per_atom": 46, "magnetic_order": "none"}, "run_times": {"this_property": ["r²SCAN+rVV10 single point with band energies, 6 runs (10 atoms, 3×3×3 k-mesh): from 10 s (bands at 49 k-points) to 38 s (bands at 320 k-points) on 16 vCPUs (Intel Xeon), summing to 2.1 min.", "BoltzTraP2, band interpolation and Boltzmann transport (10 atoms, 5 bands, 375 irreducible k-points): 11 s on 4 vCPUs (AMD EPYC).", "Together these used 35 vCPU-minutes."]}}